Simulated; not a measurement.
{"formula": "TlNiTc2O8", "space_group": "C2/m", "property": "orbital make-up of the electronic states", "method": {"name": "r²SCAN+U (U = 2.4 eV on Ni), with Löwdin's projections of the states", "program": "our DFT code", "known_error": "In our tests on eleven compounds of Cr to Ni, VASP's U, which acts on other orbitals than our DFT code's, gave the d states 1 to 9 points more of the valence edge, in one made the lowest empty state another band's, and moved the d states' centre up by up to 0.4 eV and the anion's p down by up to 0.6 in the five where those were compared, while another choice of orbitals often changes a share by 10 to 60% of itself."}, "notes": ["Our DFT code projects the states on free atoms' orbitals, made orthogonal by Löwdin's method, and our own script averages over energy, so counts and shares are approximate.", "A shell's centre is the mean energy of the middle 80% of its filled states, over all its element's atoms, and its marks are the means around their 10% and 90% points. Its count includes its share of the bonds, so a formally empty shell has one too.", "What a shell has below the lowest energy that is counted, as in the 2s bands of N, O and F, is left out, so its count can be short.", "Energies are from the Fermi level, and states are counted down to −12 eV, or −17 for Tl 6s. A shell may have gaps between its marks, so its centre is a mean and needn't be a level. Weight in a distant band can pull a mark far out, and the centre too.", "The U lowers the filled states of the shell that it acts on and raises the empty ones, so these figures depend on its size.", "Densities of states are of both spins, and are converged to about 5%, except beside narrow peaks and in dips. Those at the Fermi level are averaged over about 0.1 eV, so beside a steep edge they take in its tail.", "The rest of the states lies in shells that aren't named, such as most elements' outer s, or in no orbital, as between the atoms. Most metals' empty p shells aren't projected on, so their neighbours' counts and shares take in part of that weight.", "These states are calculated without spin–orbit coupling, which would split Tl 6p.", "The remaining notes are on the crystal's structure and ground state.", "r²SCAN+U can choose the wrong magnetic order, or give one to a crystal that really has none."], "caution": "The crystal's structure or ground state is in some doubt; see the notes after the results.", "structure": {"cell": {"a": 8.817, "b": 5.719, "c": 7.913, "beta": 96.16}, "sites": [["Tl", "2a", 0, 0, 0], ["Ni", "2c", 0, 0, 0.5], ["Tc", "4i", 0.3797, 0, 0.7053], ["O", "4i", 0.227, 0, 0.5478], ["O", "4i", 0.3143, 0, 0.9019], ["O", "8j", 0.0093, 0.2493, 0.3153]], "relaxed_in": "r²SCAN+U (U = 2.4 eV on Ni)", "starting_structure": "a calculated one from the Alexandria database"}, "values": {"filled_shells": {"Tl 6s": {"electrons_per_atom": 1.9, "centre_eV": -4.86, "lower_mark_eV": -7.8, "upper_mark_eV": -3.2}, "Tl 6p": {"electrons_per_atom": 0.4, "centre_eV": -5.78, "lower_mark_eV": -7.9, "upper_mark_eV": -3.2}, "Ni 3d": {"electrons_per_atom": 8.2, "centre_eV": -4.58, "lower_mark_eV": -7.4, "upper_mark_eV": -3.1}, "Tc 4d": {"electrons_per_atom": 4.3, "centre_eV": -7.27, "lower_mark_eV": -8.3, "upper_mark_eV": -3.9}, "O 2p": {"electrons_per_atom": 4.7, "centre_eV": -5.37, "lower_mark_eV": -8.0, "upper_mark_eV": -3.5}}, "states_at_the_fermi_level_per_eV_per_atom": 0.33, "mean_states_per_eV_per_atom_in_ranges_from_the_fermi_level": {"−1.5 to 0 eV": 0.055, "−0.3 to 0 eV": 0.27, "0 to 0.3 eV": 0.52, "0 to 1.5 eV": 0.41}, "shares_at_the_fermi_level_percent": {"Tc 4d": 45, "O 2p": 41, "Ni 3d": 9, "Tl 6p": 2, "the rest": 3}, "states_at_the_fermi_level_per_eV_per_atom_of_its_element": {"Tl 6s": 0.006, "Tl 6p": 0.077, "Ni 3d": 0.35, "Tc 4d": 0.89, "O 2p": 0.2}}, "ground_state": {"method": "r²SCAN+U", "program": "our DFT code", "energy_above_hull_meV_per_atom": 57, "magnetic_order": "ferromagnetic"}, "notes_on_the_results": {"notes": ["Within 1.5 eV of the Fermi level the density of states, per eV and atom and averaged over about 0.1 eV, is highest (0.85) at +0.45 eV. It stays above half of that from +0.08 to +0.68 eV. Unaveraged, it is under 0.002, as in a gap or a very light band, from about −2.77 to −0.37 eV.", "The remaining notes are on the crystal's structure and ground state.", "The electrons with a U may settle in several states, and this is the lowest that a search found in this cell.", "The ground state's Fermi level lies about 0.3 eV above a gap of about 2.5 eV, with 1 electron between them for every 12 atoms.", "The crystal comes out as a metal with its U, which suits insulators: a U favours moments, and an order of charges or orbitals that would open a gap can be missed."]}, "run_times": {"this_property": ["Our DFT code, r²SCAN+U single point with density of states (12 atoms, 320 k-points, 1,764-point k-mesh for the density of states, spin-polarised): 2.1 min on 16 vCPUs (Intel Xeon)."]}}